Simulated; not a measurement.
{"formula": "Cu2ZnSnSe4", "space_group": "I-42m", "property": "point defect", "of": {"defect": "F on Se's site"}, "method": {"name": "HSE06 supercell at one k-point, with the atoms held where r²SCAN left them after a search in PBEsol, and corrected for its size", "program": "VASP 6.6.1, with our DFT code for the band gap and the permittivities, and pydefect 0.10.1 for the correction", "known_error": "Twenty donors' levels were 0.13 eV from measured ones on average, but the eight deeper than 0.1 eV were 0.3 off and the worst 1.2; those tests had no host whose gap r²SCAN closes."}, "notes": ["Charges from +1 to −3 were calculated, in a supercell of 48 atoms whose images lie 10.7 Å apart. There, at one mean-value k-point, away from Γ, VASP relaxed 17 defect structures with PBEsol, and then, with r²SCAN, the best at each charge that the defect held. A relaxation stops, often at its first step in the second functional, once it is predicted to gain under 4 meV more in the first or 8 meV in the second, and that gain is counted. One that runs out of steps may have up to 50 meV left. The size correction (after Kumagai and Oba) uses a static permittivity of 10.5 to 11.1 by axis, from our DFT code's perturbation theory with r²SCAN. That functional gives this crystal next to no gap, so the permittivity is a rough one, from a coarse k-mesh that avoids the points of high symmetry, and with the response to a field in HSE06.", "Only the nearest neighbours are listed, so longer bonds may be left out.", "The values leave out spin–orbit coupling.", "The remaining notes are on the crystal's structure and ground state.", "r²SCAN puts Cu's and Ag's filled d levels too high, so such a compound's gap is typically 0.6 to 1.1 eV too narrow, and can close."], "caution": "Some of these results are doubtful; see the notes after them.", "structure": {"cell": {"a": 5.69, "c": 11.417}, "sites": [["Cu", "4d", 0, 0.5, 0.25], ["Zn", "2a", 0, 0, 0], ["Sn", "2b", 0, 0, 0.5], ["Se", "8i", 0.2411, 0.2411, 0.1342]], "relaxed_in": "r²SCAN", "starting_structure": "a calculated one from the Materials Project"}, "values": {"host_band_gap_eV": 0.61, "stable_charges": [1, 0], "further_charges_may_be_stable": true, "transition_levels": [{"charges": "+1/0", "above_valence_band_eV": null, "below_conduction_band_eV": null}]}, "ground_state": {"method": "r²SCAN", "program": "our DFT code", "energy_above_hull_meV_per_atom": 9, "magnetic_order": "none"}, "notes_on_the_results": {"notes": ["VASP then ran HSE06 on three of the defect's structures and on the perfect cell, with the atoms held. Those are the states that were stable in r²SCAN or might become so, and the hybrid hasn't tested any other charge. The valence-band top is the perfect cell's highest level, moved by r²SCAN's step from its k-point to the true top, and the gap of 0.6 eV is HSE06's by our DFT code.", "As the Fermi level rises through the gap, the defect's charge goes from +1 to 0. (+1/0) isn't settled: at a charge of 0, not every starting structure settled in the search for a distortion that traps its electron. It isn't known whether the defect can turn negative.", "Counting from the valence-band top, the study from r²SCAN's energies, in the same gap, has (+1/−1) at 0.54 eV.", "At a charge of +1, it has 1 Sn at 2.08 Å and 1 Zn at 2.12 Å, where Se had 2 Cu at 2.41 Å, 1 Zn at 2.47 Å and 1 Sn at 2.59 Å (of which 2 Cu are now 3.64 to 3.67 Å away), and lies 0.9 Å off the site.", "These further numbers aren't settled. By HSE06's own states, at +1, 0 and −1, (+1/0) lies 0.13 eV inside the conduction band.", "In r²SCAN the crystal's bands meet or nearly do, so its step to the valence-band top is rough.", "Another form of this crystal is 4 meV per atom lower, so this one may be unstable to a distortion that this supercell can't hold."]}, "run_times": {"this_property": ["Our DFT code, r²SCAN single point (8 atoms, 75 k-points): 9 s on 4 vCPUs (AMD EPYC).", "Our DFT code, HSE06 single point with band energies, 2 runs (8 atoms, 75 k-points): 49 s (bands at 2 k-points) and 58 s (bands at 3 k-points) on 16 vCPUs (AMD EPYC).", "Our DFT code, HSE06 single point (8 atoms, 75 k-points): 31 s on 16 vCPUs (AMD EPYC).", "Our DFT code, r²SCAN single point with band energies (8 atoms, 5×5×5 k-mesh, bands at 4 k-points): 9 s on 4 vCPUs (AMD EPYC).", "Our DFT code, r²SCAN DFPT permittivity and Born charges with their ground state, stopped by an error (8 atoms, 75 k-points): 20 s on 16 vCPUs (AMD EPYC).", "Our DFT code, HSE06 DFPT permittivity and Born charges with their ground state (8 atoms, 75 k-points): 19 min on 32 vCPUs (AMD EPYC).", "Our DFT code, r²SCAN DFPT Γ-point phonons with their ground state (8 atoms, 75 k-points): 11 min on 16 vCPUs (AMD EPYC).", "pydefect, finite-size charge corrections, 25 runs: 1 to 3 s each on 4 vCPUs, summing to 51 s.", "Its runs, timed or not, include those on the perfect crystal, and the semilocal search for the defect's structures."]}}